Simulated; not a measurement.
{"formula": "NaPb2ScCl8", "space_group": "P2/m", "property": "spin–orbit splittings at the band edges", "method": {"name": "r²SCAN with spin–orbit coupling", "program": "dft", "known_error": "In our tests on 11 semiconductors with no atom heavier than tellurium, r²SCAN's split-off energies were typically 5% under the measured ones (in Carrier and Wei, arXiv:cond-mat/0403409), while its gaps are usually too narrow, and its spin splittings have had only one test against measurement (Sakano et al., arXiv:1205.3005)."}, "notes": ["The bands, and so the gap, were made self-consistent with spin–orbit coupling, with no atom moved.", "The crystal has an inversion, which with time reversal keeps every level twofold, so no band's spins are split.", "Coordinates of k are in the reciprocal axes of the conventional cell.", "The remaining notes are on the crystal's structure and ground state.", "The gap of a halide in r²SCAN+rVV10 is typically 25 to 35% too narrow, by our tests.", "With spin–orbit coupling a gap in r²SCAN+rVV10 is usually too narrow, so it needn't be nearer the real one than the gap without."], "values": {"r²SCAN_gap_without_the_coupling_eV": 3.35, "r²SCAN_gap_with_the_coupling_eV": 3.14, "valence_top_at": "zone-boundary point k = (0.5, 0, 0)", "conduction_bottom_at": "zone-boundary point k = (0.5, 0, 0)", "valence_spin_splitting_meV": 0, "valence_spin_splitting_coefficient_α_eV_Å": 0, "conduction_spin_splitting_meV": 0, "conduction_spin_splitting_coefficient_α_eV_Å": 0}, "structure": {"cell": {"a": 6.236, "b": 8.215, "c": 6.558, "beta": 90.47}, "sites": [["Na", "1a", 0, 0, 0], ["Pb", "2l", 0.5, 0.2515, 0.5], ["Sc", "1b", 0, 0.5, 0], ["Cl", "2m", 0.2534, 0, 0.6581], ["Cl", "2n", 0.2116, 0.5, 0.6794], ["Cl", "4o", 0.2322, 0.2769, 0.1377]], "relaxed_in": "r²SCAN+rVV10", "starting_structure": "a calculated one from the Alexandria database"}, "ground_state": {"method": "r²SCAN+rVV10", "program": "dft", "energy_above_hull_meV_per_atom": 53, "magnetic_order": "none"}, "notes_on_the_results": {"notes": ["Without the coupling, neither edge is a threefold level that lies clear of the other bands, so no split-off energy is given."]}, "run_times": {"this_property": ["r²SCAN single point, 2 runs (12 atoms): 13 s (36 k-points) and 32 s (108 k-points) on 4 vCPUs (Intel Xeon).", "r²SCAN single point with band energies (12 atoms, 36 k-points, bands at 74 k-points): 12 s on 16 vCPUs (Intel Xeon).", "r²SCAN single point with band energies, 2 runs (12 atoms, 36 k-points): 9 s (bands at 10 k-points) and 19 s (bands at 20 k-points) on 4 vCPUs (Intel Xeon).", "r²SCAN+SOC single point with band energies (12 atoms, 36 k-points, with a search for the band edges over many further k-points): 14 s on 16 vCPUs (Intel Xeon).", "Together these used 12 vCPU-minutes."]}}